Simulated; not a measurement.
{"material": "NiGe on ZnO(10-10)", "family": "contacts to zinc oxide and gallium oxide", "design": {"semiconductor": "ZnO", "face": "(10-10)", "contact": "NiGe"}, "name": "NiGe on ZnO(10-10)", "semiconductor": "ZnO", "semiconductor_face": "(10-10)", "contact": "NiGe", "contact_structure": "MnP type", "contact_space_group": "Pnma", "spin": "none, so any magnetic order is left out", "terminating_element": null, "segregated_element": null, "method": "Periodic cells of alternating semiconductor and contact, each with two interfaces and its own orientation of the contact, which takes the strain. The learned potential PET-MAD chose each cell's endings and arrangement. Our DFT code then relaxed all but the semiconductor's middle in r²SCAN (PAW, 480 eV). A barrier joins r²SCAN's Fermi level to the bulk's HSE06 band edges through the electrostatic potential in that middle, with spin–orbit coupling in the valence edge. It and the interface energy are means of the cell's two interfaces. The interface energy is against the bulk semiconductor and the strained contact, whose strain energy is the learned potential's, at the chemical potentials given, which are in the middle of any range that is left free, and against the pure element for any added atoms. That with no reservoir has each cell at the potentials that favour it least, of those that the two crystals allow. A relaxation has settled once its forces are under 0.12 eV/Å and the next step promises under 0.03 eV, or once they are under 0.35 eV/Å and two steps have gained under 0.03 eV.", "check_against_measurements": {"summary": "This method failed its comparison with measurements on such contacts. Against published electron barriers of 28 contacts on ZnO and β-Ga₂O₃, it was 0.57 eV off (root mean square), and 0.28 eV too low on average. The difference between two contacts was 0.75 eV off, which is worse than the 0.25 eV of predicting none, as it makes barriers vary with the metal far more than measured ones do. Compounds and interface energies are unchecked. That comparison came before the search was made to favour stoichiometric faces, and a rerun of most of its cases was still worse than predicting none. The calculated gaps of ZnO and β-Ga₂O₃ are only 2.50 and 4.19 eV, against a measured 3.35 (as quoted in Allen's thesis, University of Canterbury, 2008) and 4.88 (as quoted by Mock et al., Physical Review B 96, 245205, 2017), so hole barriers are probably too low. So these values are this method's, and aren't known to be a real contact's.", "properties": {}}, "notes": ["every interface is clean and at 0 K; the search lets the outer 3 to 4 Å of each crystal mix, which for a reactive metal can take up most or all of the contact, as that may be only 11 Å thick", "the search is short and can miss the lowest arrangement, and the barriers have no image lowering or band bending", "the k-mesh is shifted to leave out the zone's centre, so states at a band's very edge aren't sampled; a negative barrier means that the Fermi level lies in the band, and its size is rough", "VASP supplied the band edges' small steps from the k-mesh to the true extrema, and the spin–orbit shift", "in choosing the cells, any more or less O than a stoichiometric face has was priced at whichever end of the semiconductor's range of chemical potentials favours it least"], "caution": "Some of these results are doubtful; see the notes after them.", "electron_barrier_eV": -0.01, "hole_barrier_eV": 2.51, "hse06_band_gap_eV": 2.5, "interface_energy_J_per_m2": 1.05, "interface_energy_with_no_reservoir_J_per_m2": 1.05, "values_are": "means over the cells", "cells_without_a_result": 0, "barrier_standard_error_eV": 0.19, "barrier_standard_error_is": "from the 0.27 eV by which such a contact's cells usually scatter", "chemical_potentials_against_the_elements_eV": {"Zn": -1.64, "O": -1.64, "Ni": -0.26, "Ge": -0.26}, "cells": [{"contact_face": "(001)", "contact_strains_percent": [-1.6, -6.1], "area_angstrom2": 33.8, "formula": "Ge20Ni20O32Zn32", "electron_barrier_eV": 0.0, "hole_barrier_eV": 2.49, "interface_energy_J_per_m2": 1.0, "k_mesh": [6, 6, 1], "largest_force_eV_per_angstrom": 0.075, "relaxation_settled": true, "thickest_mixed_layer_angstrom": 0.0, "contact_atoms": 40, "contact_atoms_over_3.6_angstrom_from_the_semiconductors": 24, "structure_from_the_learned_potential": {"lattice_angstrom": [[3.239, 5.226, 0.0], [-3.239, 5.226, 0.0], [0.0, -5.215, 38.081]], "species": ["Ge", "Ge", "Ge", "Ge", "Ni", "Ni", "Ni", "Ni", "Ge", "Ge", "Zn", "Zn", "O", "O", "O", "O", "Zn", "Zn", "Zn", "Zn", "O", "O", "O", "O", "Zn", "Zn", "Zn", "O", "Zn", "O", "Zn", "O", "Zn", "O", "Zn", "O", "Zn", "O", "Zn", "O", "Zn", "O", "Zn", "O", "Zn", "O", "Zn", "O", "Zn", "O", "Zn", "O", "Zn", "O", "Zn", "O", "Zn", "O", "Zn", "Zn", "O", "O", "O", "O", "Zn", "Zn", "Zn", "Zn", "O", "O", "O", "O", "Zn", "Zn", "Ge", "Ge", "Ni", "Ni", "Ni", "Ni", "Ge", "Ge", "Ge", "Ge", "Ni", "Ni", "Ni", "Ni", "Ge", "Ge", "Ge", "Ge", "Ni", "Ni", "Ni", "Ni", "Ge", "Ge", "Ge", "Ge", "Ni", "Ni", "Ni", "Ni"], "cartesian_positions_angstrom": [[0.003, 1.699, -14.935], [-0.004, 6.924, -14.936], [1.619, 4.932, -13.981], [-1.62, 4.904, -13.936], [-0.034, 8.554, -13.35], [0.031, 3.329, -13.35], [-0.021, 0.773, -12.599], [0.02, 5.999, -12.599], [1.619, 7.652, -11.959], [-1.619, 7.606, -11.931], [1.616, 5.297, -10.497], [-1.623, 5.3, -10.489], [-1.62, 3.244, -10.258], [1.618, 3.234, -10.247], [-0.0, 5.808, -9.372], [-0.005, 0.582, -9.372], [-0.005, 2.553, -9.258], [0.002, 7.779, -9.258], [-0.002, 10.437, -7.481], [-0.001, 5.212, -7.481], [-0.001, 3.228, -7.457], [0.0, 8.453, -7.457], [-1.621, 5.842, -6.556], [1.618, 5.842, -6.555], [-1.62, 7.82, -6.508], [1.619, 7.819, -6.506], [1.619, 5.233, -4.662], [1.62, 3.251, -4.672], [-1.62, 5.234, -4.663], [-1.619, 3.252, -4.671], [0.0, 2.62, -3.74], [0.0, 0.64, -3.74], [0.0, 7.846, -3.74], [0.0, 5.866, -3.74], [0.0, 0.008, -1.87], [0.0, 8.479, -1.87], [0.0, 5.233, -1.87], [0.0, 3.253, -1.87], [1.619, 2.62, -0.935], [-1.619, 5.866, -0.935], [-1.619, 2.62, -0.935], [1.619, 5.866, -0.935], [-1.619, 5.233, 0.935], [-1.619, 3.253, 0.935], [1.619, 5.233, 0.935], [1.619, 3.253, 0.935], [0.0, 7.846, 1.87], [0.0, 5.866, 1.87], [0.0, 2.62, 1.87], [0.0, 0.64, 1.87], [0.0, 5.233, 3.74], [0.0, 3.253, 3.74], [0.0, 0.008, 3.74], [0.0, 8.479, 3.74], [-1.619, 2.622, 4.664], [1.619, 5.866, 4.671], [1.62, 2.623, 4.664], [-1.62, 5.867, 4.67], [-1.619, 5.212, 6.506], [1.619, 5.212, 6.508], [-1.618, 3.234, 6.554], [1.621, 3.235, 6.556], [-0.001, 5.847, 7.456], [0.001, 0.622, 7.456], [0.001, 2.606, 7.483], [0.002, 7.832, 7.483], [-0.002, 5.176, 9.258], [0.005, 10.401, 9.258], [0.005, 8.43, 9.372], [-0.0, 3.204, 9.372], [1.621, 5.857, 10.245], [-1.618, 5.867, 10.255], [1.622, 2.7, 10.486], [-1.617, 2.696, 10.494], [1.621, 5.006, 11.93], [-1.618, 5.051, 11.957], [0.022, 8.624, 12.593], [-0.021, 3.399, 12.594], [0.033, 5.954, 13.349], [-0.031, 0.728, 13.349], [-1.618, 7.53, 13.936], [1.62, 7.556, 13.98], [-0.003, 9.549, 14.934], [0.004, 4.324, 14.934], [-1.619, 5.936, 15.663], [1.62, 5.931, 15.675], [-1.618, 3.301, 16.308], [1.621, 3.296, 16.303], [0.003, 1.725, 17.07], [-0.0, 6.95, 17.07], [-1.619, 4.924, 17.953], [1.62, 4.918, 17.954], [-0.003, 3.344, 18.733], [0.004, 8.57, 18.733], [0.001, 0.731, 19.348], [0.0, 5.957, 19.348], [1.62, 7.53, 20.131], [-1.618, 7.536, 20.127], [0.002, 4.337, 21.012], [-0.001, 9.562, 21.012], [-1.62, 5.913, 21.773], [1.619, 5.907, 21.779], [-1.619, 3.316, 22.406], [1.62, 3.321, 22.417]]}, "structure_relaxed_in_r2scan": {"lattice_angstrom": [[3.239, 5.226, 0.0], [-3.239, 5.226, 0.0], [-0.0, -5.232, 38.054]], "species": ["Ge", "Ge", "Ge", "Ge", "Ni", "Ni", "Ni", "Ni", "Ge", "Ge", "Zn", "Zn", "O", "O", "O", "O", "Zn", "Zn", "Zn", "Zn", "O", "O", "O", "O", "Zn", "Zn", "Zn", "O", "Zn", "O", "Zn", "O", "Zn", "O", "Zn", "O", "Zn", "O", "Zn", "O", "Zn", "O", "Zn", "O", "Zn", "O", "Zn", "O", "Zn", "O", "Zn", "O", "Zn", "O", "Zn", "O", "Zn", "O", "Zn", "Zn", "O", "O", "O", "O", "Zn", "Zn", "Zn", "Zn", "O", "O", "O", "O", "Zn", "Zn", "Ge", "Ge", "Ni", "Ni", "Ni", "Ni", "Ge", "Ge", "Ge", "Ge", "Ni", "Ni", "Ni", "Ni", "Ge", "Ge", "Ge", "Ge", "Ni", "Ni", "Ni", "Ni", "Ge", "Ge", "Ge", "Ge", "Ni", "Ni", "Ni", "Ni"], "cartesian_positions_angstrom": [[0.002, 1.716, -14.918], [-0.004, 6.941, -14.918], [1.619, 4.974, -13.952], [-1.62, 4.946, -13.914], [-0.03, 8.586, -13.331], [0.028, 3.36, -13.331], [-0.017, 0.789, -12.555], [0.016, 6.015, -12.555], [1.618, 7.672, -11.968], [-1.62, 7.63, -11.941], [1.617, 5.312, -10.522], [-1.621, 5.315, -10.51], [-1.621, 3.261, -10.254], [1.618, 3.252, -10.245], [0.001, 5.816, -9.365], [-0.005, 0.59, -9.365], [-0.005, 2.56, -9.284], [0.002, 7.786, -9.284], [-0.002, 10.433, -7.508], [-0.0, 5.207, -7.508], [-0.002, 3.223, -7.453], [0.0, 8.448, -7.453], [-1.62, 5.838, -6.55], [1.618, 5.838, -6.548], [-1.62, 7.814, -6.522], [1.619, 7.814, -6.519], [1.619, 5.229, -4.677], [1.619, 3.248, -4.666], [-1.619, 5.23, -4.678], [-1.619, 3.249, -4.665], [0.0, 2.62, -3.74], [0.0, 0.64, -3.74], [0.0, 7.846, -3.74], [0.0, 5.866, -3.74], [0.0, 0.008, -1.87], [0.0, 8.479, -1.87], [0.0, 5.233, -1.87], [0.0, 3.253, -1.87], [1.619, 2.62, -0.935], [-1.619, 5.866, -0.935], [-1.619, 2.62, -0.935], [1.619, 5.866, -0.935], [-1.619, 5.233, 0.935], [-1.619, 3.253, 0.935], [1.619, 5.233, 0.935], [1.619, 3.253, 0.935], [0.0, 7.846, 1.87], [0.0, 5.866, 1.87], [0.0, 2.62, 1.87], [0.0, 0.64, 1.87], [0.0, 5.233, 3.74], [0.0, 3.253, 3.74], [0.0, 0.008, 3.74], [0.0, 8.479, 3.74], [-1.619, 2.618, 4.678], [1.619, 5.862, 4.666], [1.619, 2.619, 4.68], [-1.619, 5.863, 4.665], [-1.619, 5.204, 6.521], [1.62, 5.205, 6.523], [-1.619, 3.228, 6.549], [1.62, 3.228, 6.55], [-0.001, 5.84, 7.454], [0.001, 0.614, 7.454], [-0.0, 2.599, 7.51], [0.001, 7.825, 7.51], [-0.002, 5.179, 9.286], [0.003, 10.405, 9.286], [0.004, 8.434, 9.367], [-0.002, 3.208, 9.367], [1.62, 5.869, 10.249], [-1.619, 5.879, 10.256], [1.62, 2.708, 10.513], [-1.619, 2.704, 10.523], [1.62, 5.019, 11.946], [-1.619, 5.064, 11.97], [0.02, 8.63, 12.56], [-0.019, 3.405, 12.56], [0.027, 5.975, 13.336], [-0.027, 0.749, 13.336], [-1.619, 7.562, 13.919], [1.62, 7.586, 13.959], [-0.002, 9.554, 14.924], [0.002, 4.329, 14.924], [-1.619, 5.952, 15.624], [1.62, 5.946, 15.63], [-1.619, 3.308, 16.309], [1.62, 3.308, 16.303], [0.002, 1.714, 17.054], [-0.002, 6.94, 17.054], [-1.62, 4.954, 17.937], [1.619, 4.948, 17.937], [-0.004, 3.347, 18.7], [0.003, 8.573, 18.7], [-0.003, 0.734, 19.363], [0.002, 5.959, 19.363], [1.619, 7.562, 20.128], [-1.62, 7.562, 20.123], [0.0, 4.324, 21.009], [-0.002, 9.55, 21.009], [-1.62, 5.918, 21.753], [1.619, 5.916, 21.756], [-1.62, 3.328, 22.432], [1.619, 3.334, 22.436]]}}, {"contact_face": "(011)", "contact_strains_percent": [-1.6, -4.1], "area_angstrom2": 33.8, "formula": "Ge16Ni16O32Zn32", "electron_barrier_eV": -0.03, "hole_barrier_eV": 2.53, "interface_energy_J_per_m2": 1.09, "k_mesh": [6, 4, 1], "largest_force_eV_per_angstrom": 0.114, "relaxation_settled": true, "thickest_mixed_layer_angstrom": 0.0, "contact_atoms": 32, "contact_atoms_over_3.6_angstrom_from_the_semiconductors": 16, "structure_from_the_learned_potential": {"lattice_angstrom": [[0.0, 5.226, 0.0], [-6.478, 0.0, 0.0], [-1.591, 0.018, 35.061]], "species": ["Ge", "Ge", "Ge", "Ge", "Ni", "Ni", "Ni", "Ni", "Ge", "Ge", "Zn", "Zn", "O", "O", "O", "O", "Zn", "Zn", "Zn", "Zn", "O", "O", "O", "O", "Zn", "Zn", "Zn", "O", "Zn", "O", "Zn", "O", "Zn", "O", "Zn", "O", "Zn", "O", "Zn", "O", "Zn", "O", "Zn", "O", "Zn", "O", "Zn", "O", "Zn", "O", "Zn", "O", "Zn", "O", "Zn", "O", "Zn", "O", "Zn", "Zn", "O", "O", "O", "O", "Zn", "Zn", "Zn", "Zn", "O", "O", "O", "O", "Zn", "Zn", "Ge", "Ge", "Ni", "Ni", "Ni", "Ni", "Ge", "Ge", "Ge", "Ge", "Ni", "Ni", "Ni", "Ni", "Ge", "Ge", "Ge", "Ge", "Ni", "Ni", "Ni", "Ni"], "cartesian_positions_angstrom": [[-0.063, 2.421, -14.938], [-3.286, 1.925, -14.923], [-4.897, 0.025, -13.956], [-1.629, 4.715, -13.954], [-3.529, 3.536, -13.241], [-6.209, 3.608, -13.033], [-0.276, 1.012, -12.75], [-3.005, 0.938, -12.672], [-1.672, 2.713, -12.013], [-4.841, 2.188, -11.858], [-1.62, 0.153, -10.527], [-4.835, 5.205, -10.454], [-1.641, 3.298, -10.231], [-4.854, 3.186, -10.193], [-6.475, 0.578, -9.408], [-3.226, 0.579, -9.37], [-0.03, 2.552, -9.261], [-3.224, 2.548, -9.23], [-6.481, 5.21, -7.502], [-3.234, 5.208, -7.476], [-0.008, 3.226, -7.457], [-3.235, 3.228, -7.432], [-4.864, 0.613, -6.566], [-1.613, 0.616, -6.559], [-4.866, 2.591, -6.509], [-1.616, 2.592, -6.495], [-4.859, 0.009, -4.669], [-4.859, 3.252, -4.673], [-1.619, 0.01, -4.664], [-1.619, 3.255, -4.665], [0.0, 2.62, -3.74], [0.0, 0.64, -3.74], [-3.239, 2.62, -3.74], [-3.239, 0.64, -3.74], [-3.239, 0.008, -1.87], [-3.239, 3.253, -1.87], [0.0, 0.008, -1.87], [0.0, 3.253, -1.87], [-4.858, 2.62, -0.935], [-4.858, 0.64, -0.935], [-1.619, 2.62, -0.935], [-1.619, 0.64, -0.935], [-1.619, 0.008, 0.935], [-1.619, 3.253, 0.935], [-4.858, 0.008, 0.935], [-4.858, 3.253, 0.935], [-3.239, 2.62, 1.87], [-3.239, 0.64, 1.87], [0.0, 2.62, 1.87], [0.0, 0.64, 1.87], [0.0, 0.008, 3.74], [0.0, 3.253, 3.74], [-3.239, 0.008, 3.74], [-3.239, 3.253, 3.74], [-1.62, 2.625, 4.665], [-1.62, 0.644, 4.664], [-4.857, 2.624, 4.67], [-4.858, 0.641, 4.671], [-1.624, 5.212, 6.496], [-4.852, 5.211, 6.509], [-1.625, 3.236, 6.559], [-4.854, 3.233, 6.566], [-0.004, 0.624, 7.432], [-3.232, 0.623, 7.454], [-0.005, 2.606, 7.48], [-3.235, 2.607, 7.502], [-0.017, 5.174, 9.232], [-3.211, 5.179, 9.26], [-0.011, 3.204, 9.374], [-3.241, 3.205, 9.405], [-4.863, 0.59, 10.192], [-1.6, 0.702, 10.227], [-4.878, 2.61, 10.456], [-1.62, 2.782, 10.524], [-4.88, 4.822, 11.857], [-1.572, 0.119, 12.009], [-0.24, 3.57, 12.667], [-2.972, 3.639, 12.73], [-3.512, 1.014, 13.031], [-6.194, 0.938, 13.242], [-1.616, 2.124, 13.949], [-4.825, 2.654, 13.951], [-6.436, 4.551, 14.92], [-3.181, 5.048, 14.933], [-1.815, 3.513, 15.924], [-5.059, 1.01, 15.775], [-4.564, 3.601, 16.167], [-1.292, 0.922, 16.084], [-3.205, 1.963, 17.049], [-6.421, 2.535, 17.11], [-1.628, 4.581, 18.008], [-4.89, 5.149, 17.946], [-3.54, 3.536, 18.966], [-0.269, 0.99, 18.891], [-6.252, 3.625, 19.282], [-3.02, 0.902, 19.138]]}, "structure_relaxed_in_r2scan": {"lattice_angstrom": [[0.0, 5.226, 0.0], [-6.478, 0.0, 0.0], [-1.586, 0.029, 35.089]], "species": ["Ge", "Ge", "Ge", "Ge", "Ni", "Ni", "Ni", "Ni", "Ge", "Ge", "Zn", "Zn", "O", "O", "O", "O", "Zn", "Zn", "Zn", "Zn", "O", "O", "O", "O", "Zn", "Zn", "Zn", "O", "Zn", "O", "Zn", "O", "Zn", "O", "Zn", "O", "Zn", "O", "Zn", "O", "Zn", "O", "Zn", "O", "Zn", "O", "Zn", "O", "Zn", "O", "Zn", "O", "Zn", "O", "Zn", "O", "Zn", "O", "Zn", "Zn", "O", "O", "O", "O", "Zn", "Zn", "Zn", "Zn", "O", "O", "O", "O", "Zn", "Zn", "Ge", "Ge", "Ni", "Ni", "Ni", "Ni", "Ge", "Ge", "Ge", "Ge", "Ni", "Ni", "Ni", "Ni", "Ge", "Ge", "Ge", "Ge", "Ni", "Ni", "Ni", "Ni"], "cartesian_positions_angstrom": [[-0.047, 2.431, -14.987], [-3.277, 1.883, -14.933], [-4.917, 0.023, -13.94], [-1.634, 4.728, -13.93], [-3.536, 3.526, -13.262], [-6.22, 3.585, -13.046], [-0.27, 0.976, -12.673], [-3.02, 0.922, -12.631], [-1.675, 2.709, -12.038], [-4.839, 2.227, -11.844], [-1.618, 0.182, -10.536], [-4.827, 5.25, -10.479], [-1.644, 3.329, -10.26], [-4.848, 3.246, -10.174], [-6.478, 0.614, -9.394], [-3.213, 0.611, -9.354], [-0.029, 2.589, -9.297], [-3.221, 2.577, -9.256], [-6.48, 5.222, -7.529], [-3.23, 5.217, -7.5], [-0.01, 3.236, -7.458], [-3.232, 3.236, -7.428], [-4.862, 0.619, -6.558], [-1.609, 0.62, -6.546], [-4.866, 2.598, -6.528], [-1.614, 2.596, -6.509], [-4.859, 0.007, -4.684], [-4.859, 3.25, -4.667], [-1.618, 0.007, -4.677], [-1.619, 3.252, -4.656], [0.0, 2.62, -3.74], [0.0, 0.64, -3.74], [-3.239, 2.62, -3.74], [-3.239, 0.64, -3.74], [-3.239, 0.008, -1.87], [-3.239, 3.253, -1.87], [0.0, 0.008, -1.87], [0.0, 3.253, -1.87], [-4.858, 2.62, -0.935], [-4.858, 0.64, -0.935], [-1.619, 2.62, -0.935], [-1.619, 0.64, -0.935], [-1.619, 0.008, 0.935], [-1.619, 3.253, 0.935], [-4.858, 0.008, 0.935], [-4.858, 3.253, 0.935], [-3.239, 2.62, 1.87], [-3.239, 0.64, 1.87], [0.0, 2.62, 1.87], [0.0, 0.64, 1.87], [0.0, 0.008, 3.74], [0.0, 3.253, 3.74], [-3.239, 0.008, 3.74], [-3.239, 3.253, 3.74], [-1.62, 2.621, 4.676], [-1.62, 0.642, 4.654], [-4.857, 2.622, 4.684], [-4.857, 0.64, 4.664], [-1.626, 5.215, 6.507], [-4.851, 5.217, 6.526], [-1.629, 3.24, 6.543], [-4.855, 3.239, 6.555], [-0.007, 0.632, 7.423], [-3.23, 0.633, 7.452], [-0.009, 2.613, 7.498], [-3.236, 2.617, 7.525], [-0.019, 5.203, 9.252], [-3.212, 5.214, 9.292], [-0.024, 3.237, 9.351], [-3.24, 3.239, 9.388], [-4.87, 0.648, 10.168], [-1.597, 0.732, 10.251], [-4.888, 2.652, 10.474], [-1.622, 2.81, 10.529], [-4.882, 4.859, 11.837], [-1.568, 0.116, 12.029], [-0.224, 3.555, 12.622], [-2.975, 3.607, 12.656], [-3.5, 0.996, 13.033], [-6.186, 0.936, 13.252], [-1.61, 2.138, 13.919], [-4.804, 2.658, 13.93], [-6.444, 4.519, 14.924], [-3.198, 5.069, 14.975], [-1.832, 3.509, 15.926], [-5.095, 0.991, 15.805], [-4.574, 3.575, 16.163], [-1.283, 0.927, 16.064], [-3.204, 1.936, 17.043], [-6.438, 2.531, 17.115], [-1.625, 4.551, 18.032], [-4.87, 5.144, 17.962], [-3.547, 3.542, 19.009], [-0.255, 0.964, 18.914], [-6.213, 3.606, 19.272], [-2.998, 0.899, 19.15]]}}], "notes_on_the_results": {"notes": ["at electron barriers under 0.37 eV the Fermi level is inside r²SCAN's own conduction band, whose electrons may hold the barrier up"]}, "run_times": ["structure search with the learned potential PET-MAD, 2 runs (96 to 104 atoms): 456 to 496 s each on 16 vCPUs (AMD EPYC).", "r²SCAN relaxation in our DFT code, 2 runs (96 to 104 atoms): 60 to 117 s each on 16 vCPUs (AMD EPYC).", "r²SCAN single point in our DFT code (104 atoms): 1,218 s on 16 vCPUs (Intel Xeon).", "r²SCAN single point in our DFT code (96 atoms): 123 s on 16 vCPUs (Intel Xeon)."]}